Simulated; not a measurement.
{"series": "Capture at the levels of As_Si–F_i in α-quartz SiO₂", "what_changes": "the charge", "about": "These values are gathered from the members' own records, and the series may have further members that aren't given here. A pair of members is compared in the methods that have both. The methods disagree on it if two put it in opposite orders, each by more than any stated margin, and it's otherwise too close to tell if one is within that margin. Signs are counted likewise. A percentage is null where the mean size is within the margin. Agreement between methods doesn't show that they're right.", "quantities": [{"quantity": "the level above the valence band, in eV", "methods_and_checks": ["DFT, in supercells of 120 to 224 sites, with the screened hybrid HSE06, r²SCAN with 1/ε∞ of exact exchange (DD-r²SCAN), the middle-range hybrid HISS and plain r²SCAN. Each has its own band edges and its own curves, along the line between the two charges' minima. A small v is a vacancy. HSE06's levels passed their lab check, missing 55 measured ones, mostly in Si, Ge and GaN, by 0.13 eV on average (10% of the gap), while HISS's and r²SCAN's failed it. HSE06's differences within a host missed by 0.14 eV, nearly their own mean size, its only three in oxides were about 0.4 eV too shallow, and no gate oxide or silicon nitride was checked."], "members": [{"member": "(+1/0)", "note": "Its own record has further notes.", "HSE06": 0.24, "HISS": 0.7}, {"member": "(0/-1)", "note": "-1 is never the stable charge. Its own record has further notes.", "HSE06": 5.68, "DD-r²SCAN": 7.56, "HISS": 6.57, "r²SCAN": 4.63}], "agreement": {"margin": 0.03, "all methods": {"on_each_member's_sign": {"agree": 2, "disagree": 0}, "on_each_pair's_order": {"disagree": 0}}, "HISS against HSE06": {"on_each_member's_sign": {"agree": 2, "disagree": 0}, "on_each_pair's_order": {"disagree": 0}, "mean_difference": 0.675, "mean_absolute_difference_as_percent_of_the_mean_size": 22.8, "mean_absolute_difference_in_changes_between_members_as_percent_of_their_mean_size": 7.9}}}, {"quantity": "the mean of the two charges' relaxation energies, in eV", "methods_and_checks": ["DFT, in supercells of 120 to 224 sites, with the screened hybrid HSE06, r²SCAN with 1/ε∞ of exact exchange (DD-r²SCAN), the middle-range hybrid HISS and plain r²SCAN. Each has its own band edges and its own curves, along the line between the two charges' minima. A small v is a vacancy. These missed their lab check: 20 in HSE06, mostly in GaN, were too large by 0.17 eV on average (53% of their mean), as an offset and not a factor, though changes within a host were good to 28%."], "members": [{"member": "(+1/0)", "note": "Its own record has further notes. HSE06's and HISS's rest on an extended curve.", "HSE06": 2.55, "HISS": 2.93}, {"member": "(0/-1)", "note": "-1 is never the stable charge. Its own record has further notes. r²SCAN's rests on an extended curve.", "HSE06": 2.31, "DD-r²SCAN": 2.75, "HISS": 2.63, "r²SCAN": 2.21}], "agreement": {"margin": 0.03, "all methods": {"on_each_member's_sign": {"agree": 2, "disagree": 0}, "on_each_pair's_order": {"disagree": 0}}, "HISS against HSE06": {"on_each_member's_sign": {"agree": 2, "disagree": 0}, "on_each_pair's_order": {"disagree": 0}, "mean_difference": 0.35, "mean_absolute_difference_as_percent_of_the_mean_size": 14.4, "mean_absolute_difference_in_changes_between_members_as_percent_of_their_mean_size": 25.0}}}, {"quantity": "the classical barrier to capturing an electron, in eV, where the level is in the gap and the curves give one under 2.5", "methods_and_checks": ["DFT, in supercells of 120 to 224 sites, with the screened hybrid HSE06, r²SCAN with 1/ε∞ of exact exchange (DD-r²SCAN), the middle-range hybrid HISS and plain r²SCAN. Each has its own band edges and its own curves, along the line between the two charges' minima. A small v is a vacancy. These missed their lab check: half of 16 in HSE06 were 0.12 to 2.3 eV where the measured activation energy is under 0.09, so a high one doesn't show that the real capture is slow."], "members": [{"member": "(+1/0)", "note": "Its own record has further notes. HSE06's rests on an extended curve."}, {"member": "(0/-1)", "note": "-1 is never the stable charge. Its own record has further notes. HSE06's, DD-r²SCAN's, HISS's and r²SCAN's rest on an extended curve.", "HSE06": 0.02, "DD-r²SCAN": 0.0, "HISS": 0.03, "r²SCAN": 0.02}]}, {"quantity": "the classical barrier to capturing a hole, in eV, where the level is in the gap and the curves give one under 2.5", "methods_and_checks": ["DFT, in supercells of 120 to 224 sites, with the screened hybrid HSE06, r²SCAN with 1/ε∞ of exact exchange (DD-r²SCAN), the middle-range hybrid HISS and plain r²SCAN. Each has its own band edges and its own curves, along the line between the two charges' minima. A small v is a vacancy. These missed their lab check: half of 16 in HSE06 were 0.12 to 2.3 eV where the measured activation energy is under 0.09, so a high one doesn't show that the real capture is slow."], "members": [{"member": "(+1/0)", "note": "Its own record has further notes. HSE06's and HISS's rest on an extended curve."}, {"member": "(0/-1)", "note": "-1 is never the stable charge. Its own record has further notes."}]}]}